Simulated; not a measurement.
{"formula": "C10H11Cl5N2Re", "space_group": "P2_1/m", "property": "relaxed structure and formation energy", "method": {"name": "r²SCAN+rVV10", "program": "dft", "known_error": "On molecular and organic crystals with hydrogen in our tests, none with a Hubbard U, it put 14 formation energies 0.1 eV per atom below their measured enthalpies, and made volumes 5% too small, on average. Its competing phases and elements may have used any of our builds. Put on one zero, their energies agreed within 0.13 meV per atom in nine of ten, but about one magnetic run in fifty ended in another state."}, "notes": ["The values with spin–orbit coupling rest on a further run, with no atom moved and the spins started along c. All the others leave it out.", "The hull is built from a list of measured and predicted phases of these elements, in the same method. Most of those were relaxed by a learned potential and then loosely by DFT, which in a few left the potential's cell as it was.", "In our tests the cohesive energies of 22 transition metals missed by 0.4 eV per atom on average, and a compound carries its elements' errors in proportion.", "The formation energy leaves out zero-point energy, which matters with so much hydrogen, and in our tests those of compounds rich in N–H bonds lay 0.06 to 0.19 eV per atom below their measured enthalpies.", "The cohesive energy is relative to free atoms, and not to free molecules.", "An organic compound can lie far above the hull and still keep, since its bonds change only over high barriers.", "The groups are judged by their atoms' distances, and leave out bonds to metals.", "A label such as N1 counts that element's sites, in the structure's order.", "The formation energy is relative to N₂ molecules, H₂ molecules, hcp Re, graphite and Cl₂ molecules.", "Our list of phases has no other structure of this formula, so none was compared.", "Its gap is called direct or indirect in the zone of the magnetic cell, which is twice as large as the crystal's primitive cell and folds its bands.", "Without a U, the gap in r²SCAN+rVV10 of a compound with moments on an open d shell can be several times too narrow.", "With spin–orbit coupling a gap in r²SCAN+rVV10 is usually too narrow, so it needn't be nearer the real one than the gap without.", "The magnetic orders were compared without spin–orbit coupling, which is strong on Re, and can change which is lowest.", "r²SCAN+rVV10 can choose the wrong magnetic order, or give one to a crystal that really has none."], "caution": "Some of these results are doubtful; see the notes after them.", "values": {"formation_energy_eV_per_atom": -0.285, "energy_above_hull_meV_per_atom": 181, "cohesive_energy_eV_per_atom": 4.66, "band_gap_eV": 1.83, "gap_is_direct": true, "least_direct_gap_eV": 1.83, "density_g_per_cm3": 2.4, "volume_Å3_per_atom": 12.47, "magnetic_order": "antiferromagnetic", "kind_of_order_is_decided_in_this_method": true, "net_moment_μB_per_formula_unit": 0.0, "formation_energy_with_spin_orbit_eV_per_atom": -0.282, "band_gap_with_spin_orbit_eV": 1.66, "covalent_groups_of_non_metals_per_formula_unit": {"C5H6N": 1, "C5H5N": 1}, "dimensions_of_bonding": 0, "is_polar": false, "nearest_neighbours_Å": {"N–H": 1.02, "H–C": 1.08, "N–C": 1.34, "N–Re": 2.14, "Re–Cl": 2.35}, "neighbours": {"N1": "1 H at 1.02 Å and 2 C at 1.34 Å (C–N–C 123°)", "N2": "2 C at 1.35 Å (119° apart) and 1 Re at 2.14 Å", "H1": "1 N at 1.02 Å, facing 2 Cl at 2.60 Å (N–H···Cl 126°)", "H2, H3, H4, H5, H6, H7, H8, H9, H10 and H11": "1 C at 1.08 Å", "Re": "1 N at 2.14 Å and 5 Cl (2 at 2.35 and 3 at 2.36 Å) [ReNCl₅ octahedron]", "C1, C3, C4 and C8": "1 H at 1.08 Å, 1 N at 1.34 to 1.35 Å and 1 C at 1.38 Å (N–C–C 119 to 122°)", "C2, C5, C6, C7, C9 and C10": "1 H at 1.08 Å and 2 C at 1.38 to 1.39 Å (C–C–C 118 to 120°)", "Cl1, Cl2 and Cl3": "1 Re at 2.35 to 2.36 Å"}, "lowest_mixture_of_other_formulas": [{"formula": "(NH4)2ReCl6", "space_group": "Fm-3m", "share_of_atoms": 0.44, "formation_energy_eV_per_atom": -0.813, "structure_is_from": "the Materials Project"}, {"formula": "C", "share_of_atoms": 0.315}, {"formula": "CH4", "space_group": "I-43m", "share_of_atoms": 0.129, "formation_energy_eV_per_atom": -0.258, "structure_is_from": "the Materials Project"}, {"formula": "NH4Cl", "space_group": "P-43m", "share_of_atoms": 0.103, "formation_energy_eV_per_atom": -0.706, "structure_is_from": "the Materials Project"}, {"formula": "Re2C", "space_group": "P6_3/mmc", "share_of_atoms": 0.013, "formation_energy_eV_per_atom": -0.104, "structure_is_from": "the Materials Project"}], "energy_above_that_mixture_meV_per_atom": 181}, "structure": {"cell": {"a": 7.158, "b": 6.889, "c": 15.051, "beta": 103.03}, "sites": [["N", "2e", 0.151, 0.25, 0.3456], ["N", "2e", 0.324, 0.25, 0.9025], ["H", "2e", 0.0608, 0.25, 0.2824], ["H", "2e", 0.1261, 0.25, 0.9839], ["H", "2e", 0.1337, 0.25, 0.5643], ["H", "2e", 0.3687, 0.25, 0.1289], ["H", "2e", 0.3845, 0.25, 0.2865], ["H", "2e", 0.4878, 0.25, 0.58], ["H", "2e", 0.5437, 0.25, 0.8331], ["H", "2e", 0.618, 0.25, 0.4388], ["H", "2e", 0.7172, 0.25, 0.1251], ["H", "2e", 0.8021, 0.25, 0.9723], ["H", "2e", 0.9212, 0.25, 0.406], ["Re", "2e", 0.105, 0.25, 0.7798], ["C", "2e", 0.0757, 0.25, 0.4193], ["C", "2e", 0.195, 0.25, 0.505], ["C", "2e", 0.2771, 0.25, 0.9844], ["C", "2e", 0.3401, 0.25, 0.3505], ["C", "2e", 0.3922, 0.25, 0.5129], ["C", "2e", 0.4143, 0.25, 0.0651], ["C", "2e", 0.4654, 0.25, 0.4348], ["C", "2e", 0.511, 0.25, 0.8998], ["C", "2e", 0.6069, 0.25, 0.0627], ["C", "2e", 0.6546, 0.25, 0.9784], ["Cl", "2e", 0.8599, 0.25, 0.6451], ["Cl", "4f", 0.0558, 0.5082, 0.156], ["Cl", "4f", 0.2798, 0.0097, 0.7217]], "relaxed_in": "r²SCAN+rVV10", "before_relaxation": {"source": "a measured one from the Crystallography Open Database", "space_group": "P2_1/m", "cell": {"a": 7.193, "b": 6.991, "c": 15.142, "beta": 103.14}, "sites": [["N", "2e", 0.158, 0.25, 0.347], ["N", "2e", 0.3228, 0.25, 0.9047], ["H", "2e", 0.0811, 0.25, 0.2944], ["H", "2e", 0.1473, 0.25, 0.9861], ["H", "2e", 0.1489, 0.25, 0.5542], ["H", "2e", 0.3748, 0.25, 0.1187], ["H", "2e", 0.3957, 0.25, 0.2998], ["H", "2e", 0.4718, 0.25, 0.5685], ["H", "2e", 0.5433, 0.25, 0.8432], ["H", "2e", 0.6067, 0.25, 0.4421], ["H", "2e", 0.7021, 0.25, 0.1165], ["H", "2e", 0.7791, 0.25, 0.974], ["H", "2e", 0.9553, 0.25, 0.4115], ["Re", "2e", 0.1038, 0.25, 0.7795], ["C", "2e", 0.087, 0.25, 0.4186], ["C", "2e", 0.2, 0.25, 0.5031], ["C", "2e", 0.276, 0.25, 0.9842], ["C", "2e", 0.35, 0.25, 0.3524], ["C", "2e", 0.392, 0.25, 0.5108], ["C", "2e", 0.412, 0.25, 0.0637], ["C", "2e", 0.475, 0.25, 0.4359], ["C", "2e", 0.511, 0.25, 0.8994], ["C", "2e", 0.608, 0.25, 0.0631], ["C", "2e", 0.652, 0.25, 0.9777], ["Cl", "2e", 0.8613, 0.25, 0.6455], ["Cl", "4f", 0.0564, 0.5116, 0.157], ["Cl", "4f", 0.2773, 0.0127, 0.7225]]}}, "measured": ["Measured at 100 K: a = 7.193 Å, b = 6.991 Å, c = 15.142 Å and β = 103.14° (Kochel, Zeitschrift für Kristallographie - New Crystal Structures 218, 207, 2003; COD 8100321). The relaxed volume is 2.5% smaller. In the measured cell, the relaxed fractional coordinates put every atom but H within 0.09 Å of its measured place, and every H within 0.24 Å. A measured place of H is often rough, above all where it was found with X-rays, which hardly see H and put it too near the atom that it is bonded to."], "notes_on_the_results": {"notes": ["DFT reaches this structure both by itself and after a learned potential has taken the relaxation's first steps. No distortion of lower symmetry was looked for, except any that an order of spins or orbitals brings, so the crystal may be unstable against one.", "The strongest bonds, judged by their lengths, form separate ReC₅NH₅Cl₅ and C₅H₆N groups, and the shortest contact between those is H–H at 2.29 Å. That joins two of one kind of part, and not parts of different kinds. Between atoms other than H it is N–Cl at 3.30 Å.", "Its band edges weren't searched for again with spin–orbit coupling, so its gap with that may be too wide."]}, "run_times": {"relaxation_and_ground_state": ["The learned potential PET-MAD, first guess at the structure, which DFT may not use (58 atoms): 20 s on 4 vCPUs (Intel Xeon).", "r²SCAN+rVV10 single point, 17 runs: from 10 s (116 atoms, 9 k-points, spin-polarised, light settings) to 23 s (116 atoms, 6 k-points, spin-polarised, light settings) on 16 vCPUs, summing to 4.4 min.", "r²SCAN+rVV10 relaxation, 5 runs (spin-polarised): from 26 s (58 atoms, 12 k-points, 7 steps) to 61 s (116 atoms, 30 k-points, 2 steps) on 16 vCPUs (AMD EPYC), summing to 3.6 min.", "r²SCAN+rVV10 single point with band energies, 3 runs (116 atoms, spin-polarised): from 38 s (9 k-points, bands at 10 k-points) to 7.4 min (30 k-points, bands at 87 k-points) on 16 vCPUs, summing to 15 min.", "r²SCAN+rVV10+SOC single point with band energies (116 atoms, 9 k-points, bands at 10 k-points): 2.0 min on 16 vCPUs (AMD EPYC).", "Together these used 6.6 vCPU-hours."]}}